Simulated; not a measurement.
{"formula": "TiPt3Ga", "space_group": "C2/c", "property": "orbital make-up of the electronic states", "method": {"name": "r²SCAN, with Löwdin's projections of the states", "program": "our DFT code", "known_error": "In our tests on 61 crystals, our DFT code and VASP agreed within 0.05 eV on a centre and 1 point on a share nine times in ten, but another choice of orbitals often changes a share by 10 to 60% of itself, and typically moves a centre by 0.1 eV, or by 0.3 for an early metal's d and 0.7 for a metal's p."}, "notes": ["Our DFT code projects the states on free atoms' orbitals, made orthogonal by Löwdin's method, and our own script averages over energy, so counts and shares are approximate.", "A shell's centre is the mean energy of the middle 80% of its filled states, over all its element's atoms, and its marks are the means around their 10% and 90% points. Its count includes its share of the bonds, so a formally empty shell has one too.", "Energies are from the Fermi level, and states are counted down to −12 eV, or −17 for Ti 3d, Ga 4s and Ga 4p. A shell may have gaps between its marks, so its centre is a mean and needn't be a level. Weight in a distant band can pull a mark far out, and the centre too.", "Densities of states are of both spins, and are converged to about 5%, except beside narrow peaks and in dips. Those at the Fermi level are averaged over about 0.1 eV, so beside a steep edge they take in its tail.", "The rest of the states lies in shells that aren't named, such as most elements' outer s, or in no orbital, as between the atoms. Most metals' empty p shells aren't projected on, so their neighbours' counts and shares take in part of that weight.", "These states are calculated without spin–orbit coupling, which would split Pt 5d."], "structure": {"cell": {"a": 4.635, "b": 14.511, "c": 4.633, "beta": 105.19}, "sites": [["Ti", "4e", 0, 0.1456, 0.25], ["Pt", "4e", 0, 0.5596, 0.25], ["Pt", "4e", 0, 0.7507, 0.25], ["Pt", "4e", 0, 0.9442, 0.25], ["Ga", "4e", 0, 0.3564, 0.25]], "relaxed_in": "r²SCAN", "starting_structure": "a calculated one from the Alexandria database"}, "values": {"filled_shells": {"Ti 3d": {"electrons_per_atom": 2.8, "centre_eV": -2.8, "lower_mark_eV": -6.0, "upper_mark_eV": -0.4}, "Pt 5d": {"electrons_per_atom": 8.9, "centre_eV": -3.84, "lower_mark_eV": -6.0, "upper_mark_eV": -1.6}, "Ga 4s": {"electrons_per_atom": 1.2, "centre_eV": -7.76, "lower_mark_eV": -9.8, "upper_mark_eV": -2.1}, "Ga 4p": {"electrons_per_atom": 2.5, "centre_eV": -4.41, "lower_mark_eV": -7.3, "upper_mark_eV": -0.9}}, "states_at_the_fermi_level_per_eV_per_atom": 0.38, "mean_states_per_eV_per_atom_in_ranges_from_the_fermi_level": {"−1.5 to 0 eV": 0.53, "−0.3 to 0 eV": 0.41, "0 to 0.3 eV": 0.33, "0 to 1.5 eV": 0.69}, "shares_at_the_fermi_level_percent": {"Ti 3d": 40, "Pt 5d": 35, "Ga 4p": 12, "Ga 4s": 1, "the rest": 12}, "states_at_the_fermi_level_per_eV_per_atom_of_its_element": {"Ti 3d": 0.76, "Pt 5d": 0.22, "Ga 4s": 0.026, "Ga 4p": 0.23}}, "ground_state": {"method": "r²SCAN", "program": "our DFT code", "energy_above_hull_meV_per_atom": 37, "magnetic_order": "none"}, "notes_on_the_results": {"notes": ["Within 1.5 eV of the Fermi level the density of states, per eV and atom and averaged over about 0.1 eV, is highest (1.41) at +1.35 eV. Within 1.5 eV of the Fermi level it is lowest (0.29) at +0.25 eV."]}, "run_times": {"this_property": ["Our DFT code, r²SCAN single point with density of states (10 atoms, 8×8×8 k-mesh, 15×15×15 k-mesh for the density of states): 68 s on 16 vCPUs (AMD EPYC)."]}}